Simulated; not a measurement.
{"formula": "C17H13FN2OS", "space_group": "P-1", "property": "spin–orbit splittings at the band edges", "method": {"name": "r²SCAN with spin–orbit coupling", "program": "dft", "known_error": "In our tests on 11 semiconductors with no atom heavier than tellurium, r²SCAN's split-off energies were typically 5% under the measured ones (in Carrier and Wei, arXiv:cond-mat/0403409), while its gaps are usually too narrow, and its spin splittings have had only one test against measurement (Sakano et al., arXiv:1205.3005)."}, "notes": ["The bands, and so the gap, were made self-consistent with spin–orbit coupling, with no atom moved.", "The crystal has an inversion, which with time reversal keeps every level twofold, so no band's spins are split.", "Coordinates of k are in the reciprocal axes of the conventional cell."], "caution": "The crystal's structure or ground state is in some doubt; see the notes after the results.", "values": {"r²SCAN_gap_without_the_coupling_eV": 1.93, "r²SCAN_gap_with_the_coupling_eV": 1.93, "valence_top_at": "zone-boundary point k = (0, 0.5, 0.5)", "conduction_bottom_at": "zone-boundary point k = (0, 0, 0.5)", "valence_spin_splitting_meV": 0, "valence_spin_splitting_coefficient_α_eV_Å": 0, "conduction_spin_splitting_meV": 0, "conduction_spin_splitting_coefficient_α_eV_Å": 0}, "structure": {"cell": {"a": 5.864, "b": 10.764, "c": 11.298, "alpha": 83.5, "beta": 77.25, "gamma": 76.36}, "sites": [["C", "2i", -0.0214, 0.0535, 0.1615], ["C", "2i", 0.1285, 0.1362, 0.6606], ["C", "2i", 0.0593, 0.9226, 0.3431], ["C", "2i", 0.107, 0.0206, 0.254], ["C", "2i", 0.1996, 1.0101, 0.8441], ["C", "2i", 0.1916, 0.6536, 0.0475], ["C", "2i", 0.2542, 0.1038, 0.7541], ["C", "2i", 0.2061, 0.8876, 0.4338], ["C", "2i", 0.2484, 0.5814, 0.6016], ["C", "2i", 0.2615, 0.6042, 0.9335], ["C", "2i", 0.2402, 0.78, 0.5079], ["C", "2i", 0.3331, 0.7226, 0.085], ["C", "2i", 0.3906, 0.309, 0.1038], ["C", "2i", 0.4068, 0.7573, 0.5927], ["C", "2i", 0.4719, 0.623, 0.855], ["C", "2i", 0.4545, 0.2588, 0.9907], ["C", "2i", 0.4498, 0.4292, 0.2687], ["H", "2i", 0.0141, 0.13, 0.094], ["H", "2i", 0.0282, 0.6378, 0.1082], ["H", "2i", 0.0429, 0.6457, 0.4715], ["H", "2i", 0.1848, 0.2026, 0.5869], ["H", "2i", 0.1526, 0.5502, 0.9035], ["H", "2i", 0.2988, 0.9835, 0.9169], ["H", "2i", 0.2447, 0.0704, 0.2594], ["H", "2i", 0.2781, 0.7619, 0.1737], ["H", "2i", 0.2676, 0.4198, 0.3093], ["H", "2i", 0.3137, 0.9545, 0.4425], ["H", "2i", 0.3982, 0.1509, 0.7549], ["H", "2i", 0.3391, 0.2068, 0.9636], ["H", "2i", 0.4567, 0.5302, 0.2626], ["O", "2i", 0.4661, 0.176, 0.3879], ["N", "2i", 0.1511, 0.6692, 0.5207], ["N", "2i", 0.3965, 0.6356, 0.648], ["S", "2i", 0.2025, 0.4338, 0.6382], ["F", "2i", 0.1829, 0.2923, 0.1768]], "relaxed_in": "r²SCAN+rVV10", "starting_structure": "a measured one from the Crystallography Open Database"}, "ground_state": {"method": "r²SCAN+rVV10", "program": "dft", "energy_above_hull_meV_per_atom": 225, "magnetic_order": "none"}, "notes_on_the_results": {"notes": ["Without the coupling, neither edge is a threefold level that lies clear of the other bands, so no split-off energy is given.", "The remaining notes are on the crystal's structure and ground state.", "The crystal's relaxation moved far from the starting structure.", "Its volume ends 8% smaller and its cell's a ends 9% shorter than in the measured structure from which it began. The calculation leaves out thermal and zero-point expansion.", "In our tests on crystals of molecules, so narrow a gap in r²SCAN+rVV10 was typically 25 to 40% narrower than HSE06's, which may itself be too narrow."]}, "run_times": {"this_property": ["r²SCAN single point, 2 runs (70 atoms): 10 s (16 k-points) and 16 s (72 k-points) on 16 vCPUs (AMD EPYC).", "r²SCAN single point with band energies, 3 runs (70 atoms, 16 k-points): from 10 s (bands at 15 k-points) to 22 s (bands at 67 k-points) on 16 vCPUs (AMD EPYC), summing to 53 s.", "r²SCAN+SOC single point with band energies (70 atoms, 16 k-points, with a search for the band edges over many further k-points): 25 s on 16 vCPUs (AMD EPYC).", "Together these used 28 vCPU-minutes."]}}